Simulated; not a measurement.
{"formula": "ZnC2O4·4H2O", "space_group": "P3_121", "property": "effective masses", "method": {"name": "r²SCAN+rVV10 without spin–orbit coupling or phonons, as the bare bands' conductivity masses, averaged over each edge's carriers at 300 K", "program": "The DFT code and BoltzTraP2 26.3.1"}, "notes": ["A carrier's mass is the harmonic mean over directions.", "The distance to the next band is the least at one k-point, among the states within 0.1 eV of the edge.", "A density-of-states mass gives the effective density of states at 300 K, and can lie under the conductivity mass where a band isn't parabolic.", "Values are capped at 50 mₑ. A heavier mass is only rough, and the interpolation's noise can make it far too light.", "The remaining notes are on the crystal's structure and ground state.", "The gap in r²SCAN+rVV10 is typically 20 to 30% too narrow, by our tests."], "caution": "Some of these results are doubtful; see the notes after them.", "values": {"electron_mass_mₑ": 13, "electron_masses_by_direction_mₑ": {"in the ab plane": 33, "along c": 5.7}, "electron_density_of_states_mass_mₑ": 9.4, "effective_density_of_conduction_states_at_300_K_per_cm3": 7.3e+20, "conduction_bottom_at": "Γ", "distance_to_the_next_conduction_band_eV": 0.0, "hole_mass_mₑ": 15, "hole_masses_by_direction_mₑ": {"in the ab plane": "over 50", "along c": 5.6}, "hole_density_of_states_mass_mₑ": 16, "effective_density_of_valence_states_at_300_K_per_cm3": 1.7e+21, "valence_top_at": "A", "distance_to_the_next_valence_band_eV": 0.0}, "structure": {"cell": {"a": 7.239, "c": 11.733}, "sites": [["Zn", "3a", 0.3029, 0, "1/3"], ["H", "6c", 0.0159, 0.4719, 0.2887], ["H", "6c", 0.0094, 0.2547, 0.2882], ["H", "6c", 0.1391, 0.5217, 0.8556], ["H", "6c", 0.2027, 0.6952, 0.754], ["C", "3b", 0.7483, 0, "5/6"], ["C", "3b", 0.9632, 0, "5/6"], ["O", "6c", -0.0658, 0.3256, 0.3178], ["O", "6c", 0.0241, 0.8919, 0.4365], ["O", "6c", 0.1245, 0.7305, 0.2343], ["O", "6c", 0.1096, 0.5459, 0.7781]], "relaxed_in": "r²SCAN+rVV10", "starting_structure": "a measured one from the Crystallography Open Database"}, "ground_state": {"method": "r²SCAN+rVV10", "program": "dft", "energy_above_hull_meV_per_atom": 41, "magnetic_order": "none"}, "notes_on_the_results": {"notes": ["Holes, whose edge lies at A: 88 mₑ in the ab plane and 5.56 along c, with a harmonic mean of 14.8. Their density-of-states mass, with all bands and valleys, is 16.3 mₑ. At the edge's own wavevector, the next band lies 0.14 eV lower. Among the states within 0.1 eV of the edge, that vertical distance falls to zero.", "HSE06 puts the valence top at Γ, so the holes' masses may differ from these.", "The remaining notes are on the crystal's structure and ground state.", "The crystal's relaxation moved far from the starting structure.", "Its volume ends 8% smaller than in the measured structure from which it began. The calculation leaves out thermal and zero-point expansion."], "on_the_method": {"known_error": "We have no test on bands as narrow as its electrons' and holes', whose masses depend strongly on the functional, and whose real carriers often hop as small polarons."}}, "run_times": {"this_property": ["r²SCAN+rVV10 single point with band energies, 5 runs (57 atoms, 36 k-points): from 21 s (bands at 24 k-points) to 2.5 min (bands at 320 k-points) on 16 vCPUs (AMD EPYC), summing to 6.7 min.", "BoltzTraP2, band interpolation and Boltzmann transport (57 atoms, 8 bands, 159 irreducible k-points): 5 s on 4 vCPUs (AMD EPYC).", "Together these used 1.8 vCPU-hours."]}}